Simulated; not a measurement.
{"formula": "Ca2N2S", "space_group": "C2/c", "property": "dielectric response", "method": {"name": "r²SCAN finite displacements for the vibrations and the Born charges, by forces and Berry phases, and HSE06 perturbation theory for the electronic permittivity, at 0 K, in its magnetic order and averaged over that order's domains", "program": "dft", "known_error": "In our tests of this method on magnetic insulators in which HSE06 gave a value, most of them with a U, the electronic permittivity was typically 5% from the measured one (12 crystals, whose mean errors reached 10%), and the static one typically 7% (15, many measured at room temperature, whose mean errors reached 21%)."}, "notes": ["Perturbation theory here doesn't take r²SCAN with spin, so the electronic permittivity is HSE06's, on the same structure.", "The indices and the reflectance, at normal incidence, hold well below the gap and above the vibrations, and the polarisability is by Clausius and Mossotti's relation. A single permittivity is a mean over directions, and the single index and the reflectance follow from the mean electronic permittivity. The principal indices are listed lowest first, and the birefringence is their spread.", "Tensors have x along a and y in the plane of a and b, and a Born tensor is that of the atom at its site's listed position, with a row for each direction of the field.", "The listed frequencies are harmonic, at Γ and transverse, with each degenerate set given once. Stability away from Γ wasn't calculated.", "The remaining notes are on the crystal's structure and ground state.", "r²SCAN can choose the wrong magnetic order, or give one to a crystal that really has none."], "caution": "Some of these results are doubtful; see the notes after them.", "values": {"static_permittivity": 13.9, "electronic_permittivity": 5.33, "ionic_permittivity": 8.57, "refractive_index": 2.31, "principal_refractive_indices": [2.102, 2.249, 2.55], "birefringence": 0.448, "reflectance_below_the_gap": 0.156, "electronic_polarisability_Å3_per_formula_unit": 12.2, "static_permittivity_tensor": [[13.7, 0, -2.0], [0, 15.6, 0], [-2.0, 0, 12.3]], "electronic_permittivity_tensor": [[4.79, 0, -0.31], [0, 6.5, 0], [-0.31, 0, 4.68]], "born_charges_e": [{"site": "Ca", "mean": 2.45, "tensor": [[2.48, -0.22, 0.02], [-0.23, 2.48, 0.06], [-0.11, 0.14, 2.39]]}, {"site": "N", "mean": -1.33, "tensor": [[-1.34, -0.1, 0], [-0.05, -1.37, -0.15], [0.05, 0.11, -1.29]]}, {"site": "S", "mean": -2.24, "tensor": [[-2.29, 0, -0.03], [0, -2.22, 0], [0.1, 0, -2.21]]}], "infrared_active_frequencies_cm-1": [131, 146, 159, 184, 207, 219, 222, 246, 274, 282, 383, 388], "permittivity_that_each_adds": [1.49, 1.57, 0.94, 0.0, 0.15, 0.42, 0.96, 1.96, 0.05, 0.37, 0.34, 0.32], "other_optical_frequencies_cm-1": [107, 115, 134, 176, 194, 221, 233, 259, 261, 262, 273, 285, 305, 1515, 1545], "highest_polar_longitudinal_frequency_cm-1": 442}, "structure": {"cell": {"a": 13.228, "b": 3.955, "c": 6.819, "beta": 103.33}, "sites": [["Ca", "8f", 0.1297, 0.2848, 0.1379], ["N", "8f", 0.2276, 0.1404, 0.5407], ["S", "4e", 0, 0.7678, 0.25]], "relaxed_in": "r²SCAN", "starting_structure": "a calculated one from the Alexandria database"}, "ground_state": {"method": "r²SCAN", "program": "dft", "energy_above_hull_meV_per_atom": 39, "magnetic_order": "antiferromagnetic"}, "notes_on_the_results": {"notes": ["Of the 8.57 that the ions add to the mean permittivity, 1.96 comes from the vibration at 246 cm⁻¹ (kinetic energy 43% Ca, 38% S and 19% N), 1.57 from that at 146 cm⁻¹ (63% N and 36% Ca) and 1.49 from that at 131 cm⁻¹ (81% Ca and 18% N). The polar vibrations' mean frequency, weighted by what each adds and taken over inverse squares, is 177 cm⁻¹.", "The lowest optical vibration's kinetic energy is 87% Ca, and the highest one's 100% N.", "Where the gap without exact exchange is narrow or closed, as it is here, HSE06's electronic permittivity can be far off.", "Whether it has a gap depends on its magnetic state, since it is a metal in at least one other that was tried.", "The structure's symmetry forbids piezoelectricity.", "A comparison in PBEsol, on the crystal relaxed again, gave no result. In PBEsol the gap is only 0.06 eV, under our limit of 0.1 eV, below which the response to a field may not be converged. That relaxation, and any run in PBEsol with phonons or Berry phases, count in this record's times, but not in its values.", "The remaining notes are on the crystal's structure and ground state.", "In its magnetic order, a distortion shifts atoms by up to 0.03 Å, which is averaged out in the structure that is given.", "Where a spin is spread over several atoms, as here, the gap in r²SCAN was typically about half of HSE06's in our tests."]}, "run_times": {"this_property": ["r²SCAN finite-difference Γ-point phonons with their ground state (20 atoms, 72 k-points, spin-polarised): 29 min on 16 vCPUs (Intel Xeon).", "r²SCAN single point with Berry-phase polarisation, 61 runs (20 atoms, 180 k-points, spin-polarised): 27 s to 2.0 min each on 16 vCPUs, summing to 72 min.", "HSE06 single point (20 atoms, 36 k-points, spin-polarised): 1.9 min on 16 vCPUs (Intel Xeon).", "HSE06 DFPT permittivity and Born charges with their ground state (20 atoms, 36 k-points, further k-points of its own for the field's response, spin-polarised): 7.5 min on 32 vCPUs (AMD EPYC).", "PBEsol single point (20 atoms, 36 k-points, spin-polarised): 32 s on 4 vCPUs (Intel Xeon).", "PBEsol relaxation, 3 runs (20 atoms, spin-polarised): from 27 s (72 k-points, 8 steps) to 56 s (280 k-points, 2 steps) on 16 vCPUs (Intel Xeon), summing to 1.9 min.", "PBEsol single point with band energies, 5 runs (20 atoms, 280 k-points, spin-polarised): from 79 s (bands at 75 k-points) to 3.5 min (bands at 204 k-points) on 16 vCPUs (Intel Xeon), summing to 11 min.", "Together these used 35 vCPU-hours."]}}